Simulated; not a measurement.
{"formula": "Hf4Ru7As6", "space_group": "Im-3m", "property": "band gap", "method": {"name": "HSE06, without phonons or spin–orbit coupling", "program": "dft", "known_error": "In our tests HSE06 closed several narrow gaps, of up to 0.3 eV, and an optical one of 0.75 eV. A zero can also be false where the real crystal has a lower symmetry."}, "values": {"band_gap_eV": 0.0}, "structure": {"cell": {"a": 8.103}, "sites": [["Hf", "8c", 0.25, 0.25, 0.25], ["Ru", "2a", 0, 0, 0], ["Ru", "12d", 0.25, 0, 0.5], ["As", "12e", 0.3136, 0, 0]], "relaxed_in": "r²SCAN", "starting_structure": "a calculated one from the Alexandria database"}, "ground_state": {"method": "r²SCAN", "program": "dft", "energy_above_hull_meV_per_atom": 0, "band_gap_eV": 0.0, "band_gap_with_spin_orbit_eV": 0.0, "magnetic_order": "none"}, "run_times": {"this_property": ["HSE06 single point with band energies (17 atoms, 4×4×4 k-mesh, bands at 1 k-point): 42 s on 16 vCPUs (AMD EPYC)."]}}